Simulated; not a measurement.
{"formula": "TiGeSe3", "space_group": "Pnma", "property": "relaxed structure and formation energy", "method": {"name": "r²SCAN+rVV10", "program": "dft", "known_error": "On crystals of molecules or chains in our tests, it missed measured formation enthalpies by 0.07 eV per atom and volumes by 3% on average. Its competing phases and elements may have used any of our builds. Put on one zero, their energies agreed within 0.13 meV per atom in nine of ten, but about one magnetic run in fifty ended in another state."}, "notes": ["A learned potential took the relaxation's first steps, and DFT finished it. No distortion of lower symmetry was looked for, except any that an order of spins or orbitals brings, so the crystal may be unstable against one.", "The hull is built from a list of measured and predicted phases of these elements, in the same method. Most of those were relaxed by a learned potential and then loosely by DFT, which in a few left the potential's cell as it was.", "In our tests the cohesive energies of 22 transition metals missed by 0.4 eV per atom on average, and a compound carries its elements' errors in proportion.", "A label such as Se1 counts that element's sites, in the structure's order.", "The formation energy is relative to ω-Ti (lower in r²SCAN+rVV10 than its usual form), diamond Ge and trigonal Se.", "Our list of phases has no other structure of this formula, so none was compared."], "caution": "Some of these results are doubtful; see the notes after them.", "values": {"formation_energy_eV_per_atom": -0.869, "energy_above_hull_meV_per_atom": 10, "cohesive_energy_eV_per_atom": 4.29, "band_gap_eV": 0.21, "gap_is_direct": false, "least_direct_gap_eV": 0.24, "density_g_per_cm3": 5.0, "volume_Å3_per_atom": 23.72, "magnetic_order": "none", "dimensions_of_bonding": 1, "is_polar": false, "nearest_neighbours_Å": {"Ge–Se": 2.52, "Ti–Se": 2.53}, "neighbours": {"Ti": "6 Se (1 at 2.53, 4 at 2.56 and 1 at 2.57 Å) [TiSe₆ octahedron, angles 86 to 93°]", "Ge": "4 Se (2 at 2.52, 1 at 2.56 and 1 at 3.29 Å) [GeSe₃ trigonal pyramid; 2 more Se at 3.59 Å]", "Se1": "3 Ti (1 at 2.53 and 2 at 2.56 Å) and 1 Ge at 3.29 Å", "Se2": "1 Ge at 2.56 Å and 2 Ti at 2.56 Å", "Se3": "2 Ge at 2.52 Å and 1 Ti at 2.57 Å"}, "shortest_distances_of_other_pairs_Å": {"Ti–Ge": 3.5, "Ti–Ti": 3.62, "Ge–Ge": 3.62}, "lowest_mixture_of_other_formulas": [{"formula": "TiSe2", "space_group": "P-3m1", "share_of_atoms": 0.6, "formation_energy_eV_per_atom": -1.304, "structure_is_from": "the Materials Project"}, {"formula": "GeSe", "space_group": "R-3m", "share_of_atoms": 0.4, "formation_energy_eV_per_atom": -0.242, "structure_is_from": "Alexandria"}], "energy_above_that_mixture_meV_per_atom": 10}, "structure": {"cell": {"a": 9.39, "b": 3.619, "c": 13.958}, "sites": [["Ti", "4c", 0.1517, 0.25, 0.047], ["Ge", "4c", 0.0739, 0.25, 0.6571], ["Se", "4c", 0.0171, 0.25, 0.8898], ["Se", "4c", 0.1764, 0.25, 0.4872], ["Se", "4c", 0.2615, 0.25, 0.2154]], "relaxed_in": "r²SCAN+rVV10", "before_relaxation": {"source": "a calculated one from the Alexandria database", "space_group": "Pnma", "cell": {"a": 9.678, "b": 3.656, "c": 14.399}, "sites": [["Ti", "4c", 0.1478, 0.25, 0.0409], ["Ge", "4c", 0.0761, 0.25, 0.6352], ["Se", "4c", 0.0101, 0.25, 0.8904], ["Se", "4c", 0.1881, 0.25, 0.4747], ["Se", "4c", 0.2698, 0.25, 0.2005]]}}, "notes_on_the_results": {"notes": ["With a gap as narrow as this crystal's, r²SCAN+rVV10 can put the wrong valley lowest, as it does in Ge.", "Through its 6 Se, Ti shares edges with 4 Ti and 2 Ge, and corners with 3 Ge. Through its 4 Se, Ge shares edges with 2 Ti, and corners with 3 Ti and 2 Ge (Ge–Se–Ge 92°).", "The strongest bonds, judged by their lengths, form chains, and the shortest contact between those is Ge–Se at 3.29 Å.", "The GeSe in the mixture lies 29 meV per atom below a measured form, which is in space group Pnma (COD 1528768).", "No moments survive from a start with parallel spins.", "The band gap is indirect, from a point near k = (0.25, 0, 0) to the zone-boundary point k = (0.5, 0, 0). At their nearest, the two edges' k-points lie 0.17 Å⁻¹ apart. The least direct gap lies at a point near k = (0.3, 0, 0.22). Here k is in the reciprocal axes of the conventional cell.", "In r²SCAN+rVV10, a gap as narrow as this crystal's is often half the real one, or less."]}, "run_times": {"relaxation_and_ground_state": ["The learned potential PET-MAD, first guess at the structure, which DFT may not use (20 atoms): 15 s on 4 vCPUs (AMD EPYC).", "r²SCAN+rVV10 single point, 2 runs (20 atoms): 20 s (36 k-points, light settings) and 30 s (20 k-points, spin-polarised) on 4 vCPUs (AMD EPYC).", "r²SCAN+rVV10 single point, 2 runs (20 atoms): 11 s (36 k-points, spin-polarised, light settings) and 12 s (96 k-points) on 16 vCPUs (AMD EPYC).", "r²SCAN+rVV10 relaxation, 2 runs (20 atoms): 18 s (84 k-points, 4 steps) and 21 s (48 k-points, 8 steps) on 16 vCPUs (AMD EPYC).", "r²SCAN+rVV10 single point with band energies, 3 runs (20 atoms, 60 k-points): from 9 s (bands at 12 k-points) to 18 s (bands at 75 k-points) on 16 vCPUs (AMD EPYC), summing to 38 s.", "Together these used 31 vCPU-minutes."]}}